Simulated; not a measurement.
{"formula": "Sn5S2Br6", "space_group": "C2/m", "property": "spin–orbit splittings at the band edges", "method": {"name": "r²SCAN with spin–orbit coupling", "program": "dft", "known_error": "In our tests on 11 semiconductors with no atom heavier than tellurium, r²SCAN's split-off energies were typically 5% under the measured ones (in Carrier and Wei, arXiv:cond-mat/0403409), while its gaps are usually too narrow, and its spin splittings have had only one test against measurement (Sakano et al., arXiv:1205.3005)."}, "notes": ["The bands, and so the gap, were made self-consistent with spin–orbit coupling, with no atom moved.", "The crystal has an inversion, which with time reversal keeps every level twofold, so no band's spins are split.", "Coordinates of k are in the reciprocal axes of the conventional cell.", "The remaining notes are on the crystal's structure and ground state.", "The gap in r²SCAN+rVV10 is typically 20 to 30% too narrow, by our tests."], "values": {"r²SCAN_gap_without_the_coupling_eV": 1.63, "r²SCAN_gap_with_the_coupling_eV": 1.6, "valence_top_at": "near k = (0, 0.19, 0.04)", "conduction_bottom_at": "zone-boundary point k = (1, 0, 0)", "valence_spin_splitting_meV": 0, "valence_spin_splitting_coefficient_α_eV_Å": 0, "conduction_spin_splitting_meV": 0, "conduction_spin_splitting_coefficient_α_eV_Å": 0}, "structure": {"cell": {"a": 13.469, "b": 4.192, "c": 13.818, "beta": 99.18}, "sites": [["Sn", "2a", 0, 0, 0], ["Sn", "4i", 0.1215, 0, 0.464], ["Sn", "4i", 0.2168, 0, 0.771], ["S", "4i", 0.2825, 0, 0.5994], ["Br", "4i", 0.1222, 0, 0.2001], ["Br", "4i", 0.3664, 0, 0.0577], ["Br", "4i", 0.4165, 0, 0.3442]], "relaxed_in": "r²SCAN+rVV10", "starting_structure": "a calculated one, made by putting other elements into a structure from the Materials Project or the Crystallography Open Database and relaxing it with the learned potential PET-OMat"}, "ground_state": {"method": "r²SCAN+rVV10", "program": "dft", "energy_above_hull_meV_per_atom": 12, "magnetic_order": "none"}, "notes_on_the_results": {"notes": ["Without the coupling, neither edge is a threefold level that lies clear of the other bands, so no split-off energy is given."]}, "run_times": {"this_property": ["r²SCAN single point, 2 runs (13 atoms): 6 s (36 k-points) and 10 s (108 k-points) on 4 vCPUs (AMD EPYC).", "r²SCAN single point with band energies (13 atoms, 36 k-points, bands at 64 k-points): 6 s on 16 vCPUs (AMD EPYC).", "r²SCAN single point with band energies (13 atoms, 36 k-points, bands at 18 k-points): 7 s on 4 vCPUs (AMD EPYC).", "r²SCAN+SOC single point with band energies (13 atoms, 36 k-points, with a search for the band edges over many further k-points): 14 s on 16 vCPUs (AMD EPYC).", "Together these used 6.9 vCPU-minutes."]}}